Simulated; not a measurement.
{"formula": "Ba4BiAsI2", "space_group": "P2/m", "property": "electric field gradients and quadrupole couplings", "method": {"name": "r²SCAN+rVV10", "program": "dft", "known_error": "In our tests on 74 crystals, 83 quadrupole couplings of various elements lay typically 10% from the measured ones, and within 25% four times in five, though small ones can be far off."}, "notes": ["The gradients are for atoms at rest. Vzz is the tensor's principal value of largest size. A coupling is the size of eQVzz/h, for the isotope's tabulated quadrupole moment Q (Stone, IAEA, INDC(NDS)-0833, 2021, and for Bi arXiv:2503.19488). A site's number counts its element's sites in the structure's order. The gradients are calculated with harder PAW data than usual, which can change the gradients at elements other than Bi by about a tenth.", "Spin–orbit coupling is left out, which can move the gradients at and beside Bi and I. In our tests it moved some heavy elements' by next to nothing, and Bi's in Bi₂Se₃ by over half.", "The remaining notes are on the crystal's structure and ground state.", "The ground state's two gaps alone don't show whether spin–orbit coupling has inverted the bands.", "Without spin–orbit coupling, the gap in r²SCAN+rVV10 of a compound of Pb, Bi or Po can be far wider than the real one, as it is in PbTe and Bi₂Te₃.", "With spin–orbit coupling a gap in r²SCAN+rVV10 is usually too narrow, unless the bands are inverted, so it needn't be nearer the real one than the gap without."], "caution": "Some of these results are doubtful; see the notes after them.", "structure": {"cell": {"a": 8.599, "b": 4.952, "c": 8.703, "beta": 109.23}, "sites": [["Ba", "2m", 0.2737, 0, 0.7894], ["Ba", "2n", 0.251, 0.5, 0.2159], ["Bi", "1a", 0, 0, 0], ["As", "1e", 0.5, 0.5, 0], ["I", "1f", 0, 0.5, 0.5], ["I", "1g", 0.5, 0, 0.5]], "relaxed_in": "r²SCAN+rVV10", "starting_structure": "a calculated one from the Alexandria database"}, "values": {"sites": {"Ba1": {"Vzz_1e21_V_per_m2": 3.79, "asymmetry": 0.38, "isotope": "137Ba", "quadrupole_coupling_size_MHz": 21.6, "highest_NQR_line_MHz": 11.1}, "Ba2": {"Vzz_1e21_V_per_m2": 3.45, "asymmetry": 0.3, "isotope": "137Ba", "quadrupole_coupling_size_MHz": 19.7, "highest_NQR_line_MHz": 10.0}, "Bi": {"Vzz_1e21_V_per_m2": 11.5, "asymmetry": 0.35, "Vzz_axis": "at 56° to its shortest bond (to Ba)", "isotope": "209Bi", "quadrupole_coupling_size_MHz": 117, "highest_NQR_line_MHz": 19.3}, "As": {"Vzz_1e21_V_per_m2": 3.0, "asymmetry": 0.48, "isotope": "75As", "quadrupole_coupling_size_MHz": 22.6, "highest_NQR_line_MHz": 11.7}, "I1": {"Vzz_1e21_V_per_m2": -3.87, "asymmetry": 0.9, "isotope": "127I", "quadrupole_coupling_size_MHz": 64.4, "highest_NQR_line_MHz": 17.3}, "I2": {"Vzz_1e21_V_per_m2": -2.35, "asymmetry": 0.89, "isotope": "127I", "quadrupole_coupling_size_MHz": 39.1, "highest_NQR_line_MHz": 10.5}}}, "ground_state": {"method": "r²SCAN+rVV10", "program": "dft", "energy_above_hull_meV_per_atom": 11, "magnetic_order": "none"}, "notes_on_the_results": {"notes": ["By Löwdin's projections, Bi's p orbital along the axis of Vzz holds 1.35 electrons, and the two across it 1.32 each on average. These counts move charge from anions to cations, so they compare only between sites with like neighbours, and to about 0.03 electron. In our tests an imbalance of under 0.2 electron followed the gradient poorly.", "Where the asymmetry is near 1, Vzz's sign and axis say little."]}, "run_times": {"this_property": ["r²SCAN+rVV10 single point with electric field gradients (8 atoms, 120 k-points, 800 eV cutoff): 2.0 min on 4 vCPUs (Intel Xeon).", "r²SCAN+rVV10 single point (8 atoms, 120 k-points): 43 s on 4 vCPUs (Intel Xeon).", "Together these used 11 vCPU-minutes."]}}